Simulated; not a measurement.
{"formula": "Cs4TlNp3O12", "space_group": "I4/mmm", "property": "Bader charges", "method": {"name": "r²SCAN+U (U = 1 eV on Np), with Bader's analysis of the density", "program": "our DFT code", "known_error": "In our tests on over 100 crystals, our DFT code's and VASP's mean charges of an element differed by 0.01 e in the median, and by about 0.3 e at most, in perchlorates, where our DFT code's match a calculation with all the electrons."}, "notes": ["Sites are numbered by element in the order of the structure's list, and are given only where an element's atoms differ by 0.05 e or more.", "A Bader charge is not an oxidation state: in a salt it's usually smaller, and in an alloy it also counts how the atoms share the space.", "Our own script averages the atoms' charges, and gives any maximum of the density on a bond between two like atoms of a non-metal or metalloid to those atoms.", "The values leave out spin–orbit coupling.", "The remaining notes are on the crystal's structure and ground state.", "The ground state's moments on neptunium are the spins alone, without the orbital moments that spin–orbit coupling brings. The real moments on neptunium, and their order, may be quite different, or they may vanish.", "With spin–orbit coupling a gap in r²SCAN+U is usually too narrow, so it needn't be nearer the real one than the gap without.", "r²SCAN+U can choose the wrong magnetic order, or give one to a crystal that really has none.", "With a U, an order of the f orbitals can distort a crystal far more than it really does."], "structure": {"cell": {"a": 8.99, "c": 8.946}, "sites": [["Cs", "8f", 0.25, 0.25, 0.25], ["Tl", "2a", 0, 0, 0], ["Np", "2b", 0, 0, 0.5], ["Np", "4c", 0, 0.5, 0], ["O", "4d", 0, 0.5, 0.25], ["O", "4e", 0, 0, 0.294], ["O", "8i", 0.2961, 0, 0], ["O", "8j", 0.2598, 0.5, 0]], "relaxed_in": "r²SCAN+U (U = 1 eV on Np)", "starting_structure": "a calculated one from the Alexandria database"}, "values": {"mean_charges_e": {"Cs": 0.86, "Tl": 0.85, "Np": 2.85, "O": -1.07}, "charges_of_unlike_sites_e": {"Np1": 2.92, "Np2": 2.81, "O1": -1.17, "O2": -0.96, "O3": -1.0, "O4": -1.14}, "mean_basin_volumes_Å3": {"Cs": 30.1, "Tl": 24.6, "Np": 14.2, "O": 14.5}}, "ground_state": {"method": "r²SCAN+U", "program": "our DFT code", "energy_above_hull_meV_per_atom": 47, "magnetic_order": "antiferromagnetic"}, "notes_on_the_results": {"notes": ["The remaining notes are on the crystal's structure and ground state.", "The crystal's relaxation began in space group Im-3m with 20 atoms in the primitive cell, and didn't keep that symmetry."]}, "run_times": {"this_property": ["Our DFT code, r²SCAN+U single point with Bader charges (20 atoms, 5×5×5 k-mesh, spin-polarised): 65 s on 16 vCPUs (Intel Xeon)."]}}